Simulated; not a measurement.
{"formula": "BaSbSe2F", "space_group": "P-1", "property": "electric field gradients and quadrupole couplings", "method": {"name": "r²SCAN+rVV10", "program": "dft", "known_error": "In our tests on 74 crystals, 83 quadrupole couplings of various elements lay typically 10% from the measured ones, and within 25% four times in five, though small ones can be far off."}, "notes": ["The gradients are for atoms at rest. Vzz is the tensor's principal value of largest size. A coupling is the size of eQVzz/h, for the isotope's tabulated quadrupole moment Q (Stone, IAEA, INDC(NDS)-0833, 2021). A site's number counts its element's sites in the structure's order.", "Spin–orbit coupling is left out, which can move the gradients at and beside Sb. In our tests it moved some heavy elements' by next to nothing, and Bi's in Bi₂Se₃ by over half.", "The remaining notes are on the crystal's structure and ground state.", "The gap in r²SCAN+rVV10 is typically 20 to 30% too narrow, by our tests."], "caution": "Some of these results are doubtful; see the notes after them.", "values": {"sites": {"Ba1": {"Vzz_1e21_V_per_m2": 6.15, "asymmetry": 0.1, "isotope": "137Ba", "quadrupole_coupling_size_MHz": 35.1, "highest_NQR_line_MHz": 17.6}, "Ba2": {"Vzz_1e21_V_per_m2": 5.47, "asymmetry": 0.16, "isotope": "137Ba", "quadrupole_coupling_size_MHz": 31.2, "highest_NQR_line_MHz": 15.7}, "Sb1": {"Vzz_1e21_V_per_m2": -25.5, "asymmetry": 0.34, "Vzz_axis": "at 39° to its shortest bond (to Se)", "isotope": "121Sb", "quadrupole_coupling_size_MHz": 335, "highest_NQR_line_MHz": 98.1}, "Sb2": {"Vzz_1e21_V_per_m2": -25.6, "asymmetry": 0.38, "Vzz_axis": "at 37° to its shortest bond (to Se)", "isotope": "121Sb", "quadrupole_coupling_size_MHz": 337, "highest_NQR_line_MHz": 98.3}, "Se1": {"Vzz_1e21_V_per_m2": -39.2, "asymmetry": 0.34}, "Se2": {"Vzz_1e21_V_per_m2": 32.5, "asymmetry": 0.02}, "Se3": {"Vzz_1e21_V_per_m2": 32.9, "asymmetry": 0.03}, "Se4": {"Vzz_1e21_V_per_m2": -37.7, "asymmetry": 0.31}, "F1": {"Vzz_1e21_V_per_m2": 0.152, "asymmetry": 0.95}, "F2": {"Vzz_1e21_V_per_m2": -0.155, "asymmetry": 0.9}}}, "structure": {"cell": {"a": 6.23, "b": 6.332, "c": 13.815, "alpha": 85.1, "beta": 85.35, "gamma": 89.83}, "sites": [["Ba", "2i", 0.228, 0.476, 0.1078], ["Ba", "2i", 0.272, 0.0154, 0.8935], ["Sb", "2i", 0.2351, 0.9694, 0.3745], ["Sb", "2i", 0.2696, 0.621, 0.6253], ["Se", "2i", 0.1554, 0.3748, 0.3823], ["Se", "2i", 0.2114, 0.957, 0.1945], ["Se", "2i", 0.2876, 0.5282, 0.8044], ["Se", "2i", 0.3372, 0.03, 0.6284], ["F", "2i", -0.0001, 0.7511, 0.0016], ["F", "2i", 0.5003, 0.746, 0.0018]], "relaxed_in": "r²SCAN+rVV10", "starting_structure": "a measured one from the Crystallography Open Database"}, "ground_state": {"method": "r²SCAN+rVV10", "program": "dft", "energy_above_hull_meV_per_atom": 0, "magnetic_order": "none"}, "notes_on_the_results": {"notes": ["By Löwdin's projections, Sb1's p orbital along the axis of Vzz holds 1.03 electrons, and the two across it 0.78 each on average; Sb2's p orbital along the axis of Vzz holds 1.03 electrons, and the two across it 0.78 each on average. These counts move charge from anions to cations, so they compare only between sites with like neighbours, and to about 0.03 electron. In our tests such counts followed large changes of a gradient, but not always those of about 10%.", "Where the asymmetry is near 1, Vzz's sign and axis say little."]}, "run_times": {"this_property": ["r²SCAN+rVV10 single point with electric field gradients (20 atoms, 72 k-points): 21 s on 16 vCPUs (AMD EPYC).", "r²SCAN+rVV10 single point (20 atoms, 72 k-points): 34 s on 16 vCPUs (AMD EPYC).", "Together these used 15 vCPU-minutes."]}}